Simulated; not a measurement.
{"formula": "MnInCl6", "space_group": "C2", "property": "band gap", "method": {"name": "HSE06, without phonons or spin–orbit coupling", "program": "dft", "known_error": "In our tests on 44 magnetic insulators of 3d metals, HSE06 missed the measured gap, mostly an edge of absorption, by 0.7 eV on average, and was usually too wide."}, "notes": ["The least direct gap is taken within one spin.", "HSE06's band edges were sought on its k-mesh, at points where the ground state's bands lie at or near their edges, and where its own levels pointed to a narrower gap. So a place that symmetry doesn't fix is usually taken from those bands, and is only rough.", "HSE06 can hold up moments and open a false gap in a compound that is really a metal, as many with one d electron or a mixed valence are.", "HSE06 with spin–orbit coupling isn't set up here for magnets.", "Spin–orbit coupling, which is left out, may change this gap.", "Coordinates of k are in the reciprocal axes of the conventional cell.", "The remaining notes are on the crystal's structure and ground state.", "r²SCAN+U+rVV10 can choose the wrong magnetic order, or give one to a crystal that really has none."], "caution": "The crystal's structure or ground state is in some doubt; see the notes after the results.", "structure": {"cell": {"a": 6.132, "b": 11.066, "c": 6.087, "beta": 106.92}, "sites": [["Mn", "2a", 0, 0, 0], ["In", "2a", 0, 0.6759, 0], ["Cl", "4c", 0.2267, 0.8387, 0.2452], ["Cl", "4c", 0.2367, 0.0053, 0.7712], ["Cl", "4c", 0.2441, 0.152, 0.2476]], "relaxed_in": "r²SCAN+U+rVV10 (U = 1.7 eV on Mn)", "starting_structure": "a calculated one from the Open Quantum Materials Database"}, "values": {"band_gap_eV": 1.48, "gap_type": "indirect", "valence_top_at": "zone-boundary point k = (0, 1, 0)", "conduction_bottom_at": "near k = (0.35, 0, −0.3)", "least_direct_gap_eV": 1.6, "least_direct_gap_at": "near k = (0.35, 0, −0.4)", "band_gap_with_spin_orbit_eV": null, "sizes_of_the_largest_moments_within_atomic_spheres_μB": {"Mn": 3.74}}, "ground_state": {"method": "r²SCAN+U+rVV10", "program": "dft", "energy_above_hull_meV_per_atom": 17, "band_gap_eV": 0.43, "magnetic_order": "ferromagnetic", "kind_of_order_is_decided_in_this_method": false}, "notes_on_the_results": {"notes": ["Both edges belong to the majority spin.", "The remaining notes are on the crystal's structure and ground state.", "The magnetic order is undecided, since the lowest states are too close to rank with confidence.", "The gap depends on the order: in r²SCAN+U+rVV10 and on the same k-points, another state, with opposed spins and no net moment, has a gap that is 0.13 eV wider."]}, "run_times": {"this_property": ["HSE06 single point with band energies (8 atoms, 36 k-points, bands at 9 k-points, spin-polarised): 32 s on 16 vCPUs (Intel Xeon)."]}}